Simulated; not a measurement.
{"formula": "ZrCoIrIn", "space_group": "F-43m", "property": "surface energy and work function", "of": {"face": "(1 1 1)", "terminations": ["half a plane of Co, with In at 0.93 Å beneath it as cut", "half a plane of Co, with Zr at 0.93 Å beneath it as cut"]}, "method": {"name": "r²SCAN on a slab", "program": "dft", "known_error": "In our r²SCAN tests on four faces of Fe and Ni, work functions were 0.25 to 1.0 eV too low, and Fe's mean surface energy matched measurement; other magnets' are untested."}, "notes": ["The slab was started in the crystal's magnetic order, and no other was tried at the face.", "The surface stress is rough: in our test on one face of a metal, it went from 0.8 to 1.9 N/m with the mesh and the thickness.", "The moments are sizes, for each element's outermost atoms, however deep those lie. Each is within a sphere whose radius is about 0.4 of its atom's shortest bond, so a change in that bond at the face changes the value by that alone.", "The cut leaves half of one plane on each side, and a face that ends in a whole plane can have very different values.", "The cut breaks 16.8 Co–Ir (3.21 Å), 16.8 Zr–In (3.21 Å), 11.2 Co–In (2.78 Å), 11.2 Zr–Co (2.78 Å), 5.6 Ir–In (2.78 Å) and 5.6 Zr–Ir (2.78 Å) bonds per nm², for the two new faces together.", "The slab's two sides differ, so its energy and stress are their means, and any pair of numbers is in the order of the terminations.", "The slab is bare and stoichiometric. A learned potential (PET-OMat) chose its cut and starting positions, from which r²SCAN relaxed it, with its middle held. A reconstruction may have been missed, and no other thickness was tried.", "The values leave out spin–orbit coupling.", "The remaining notes are on the crystal's structure and ground state.", "r²SCAN can give a metal moments that are too large, or that the real one lacks, and can choose the wrong order."], "caution": "Some of these results are doubtful; see the notes after them.", "structure": {"cell": {"a": 6.424}, "sites": [["Zr", "4a", 0, 0, 0], ["Co", "4c", 0.25, 0.25, 0.25], ["Ir", "4d", 0.75, 0.75, 0.75], ["In", "4b", 0.5, 0.5, 0.5]], "relaxed_in": "r²SCAN", "starting_structure": "a calculated one from the Open Quantum Materials Database", "slab": {"atoms": 24, "thickness_A": 11.1, "surface_cell": {"a": 4.54, "b": 7.87, "gamma": 90.0}}}, "values": {"mean_surface_energy_J_per_m2": 1.99, "work_function_eV": [4.12, 3.58], "mean_tensile_surface_stress_averaged_over_directions_N_per_m": 2.1, "outer_atoms_move_out_from_slab_middle_A": [{"Co": -0.31}, {"Co": -0.34}], "moment_within_spheres_of_topmost_atoms_μB": [{"Co": 1.95}, {"Co": 1.87}], "their_moment_within_spheres_in_the_crystal_μB": [{"Co": 1.6}, {"Co": 1.6}]}, "ground_state": {"method": "r²SCAN", "program": "dft", "energy_above_hull_meV_per_atom": 0, "magnetic_order": "antiferromagnetic"}, "notes_on_the_results": {"notes": ["The final run leaves forces of up to 0.53 eV/Å, so the slab isn't fully relaxed.", "The final run lies 0.04 J/m² below the end of the relaxation, so it may be in another state of its spins or orbitals, in which the atoms weren't relaxed.", "Another cut of this face gives 2.07 J/m², as the mean of its two sides."]}, "run_times": {"this_property": ["The learned potential PET-OMat, first guess at the structure, which DFT may not use (8 atoms): 8 s on 4 vCPUs (AMD EPYC).", "The learned potential PET-OMat, screening and relaxations of candidate slabs, 3 runs (at most 96 atoms): from 25 s (1 face) to 1.8 min (8 faces) on 16 vCPUs, summing to 3.0 min.", "r²SCAN relaxation in a fixed cell, 5 runs (spin-polarised, cell with vacuum): from 7.7 min (16 atoms, 64 k-points, 6 steps) to 30 min (32 atoms, 36 k-points, 5 steps) on 16 vCPUs, summing to 1.8 h.", "r²SCAN single point, 9 runs (spin-polarised): from 57 s (8 atoms, 1,584 k-points) to 13 min (32 atoms, 81 k-points, cell with vacuum) on 16 vCPUs, summing to 50 min.", "Together these used 43 vCPU-hours.", "These runs were for 5 cuts of its faces together."]}}